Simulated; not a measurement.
{"formula": "InPuOS2", "space_group": "P4/nmm", "property": "relaxed structure and formation energy", "method": {"name": "r²SCAN", "program": "dft", "known_error": "On compounds of Pa to Cm in our tests, with or without rVV10, it missed over 50 measured formation enthalpies by 0.07 to 0.08 eV per atom and 147 volumes by 2.2% on average."}, "notes": ["A learned potential took the relaxation's first steps, and DFT finished it. No distortion of lower symmetry was looked for, except any that an order of spins or orbitals brings, so the crystal may be unstable against one.", "The values with spin–orbit coupling rest on a further run, with no atom moved and the spins started along c. All the others leave it out. With Pa to Cm we haven't tested the coupling's effect on the formation energy against measurement, and it can differ much between functionals and between programs.", "The hull is built from a list of measured and predicted phases of these elements, in the same method. Most of those were relaxed by a learned potential and then loosely by DFT, which in a few left the potential's cell as it was.", "In our tests the cohesive energies of Th to Cm missed by up to 1 eV per atom.", "The density takes Pu's mass number as 244.", "The states at the Fermi level are averaged over about 0.1 eV.", "A label such as S1 counts that element's sites, in the structure's order.", "Our list of phases has no other structure of this formula, so none was compared.", "A partly filled 5f shell has several states in r²SCAN, and a calculation can end in one that is up to 0.1 eV per atom above the lowest, with another gap and another ranking of the magnetic orders.", "The moments on plutonium are the spins alone, without the orbital moment, which opposes the spin and is usually as large or larger. The real moments on plutonium, and their order, may be quite different, or they may vanish. With five 5f electrons plutonium's real moment is about 1 μB at most, and with six it is zero, so a larger spin here doesn't mean a larger real moment.", "Plutonium has no stable isotope, so this crystal is radioactive.", "r²SCAN puts the filled 5f levels of plutonium too high and the empty ones too low, which can close a gap, and then makes its magnetic order unreliable.", "r²SCAN can give a metal moments that are too large, or that the real one lacks, and can choose the wrong order."], "caution": "Some of these results are doubtful; see the notes after them.", "values": {"formation_energy_eV_per_atom": -1.949, "energy_above_hull_meV_per_atom": 0, "cohesive_energy_eV_per_atom": 4.83, "band_gap_eV": 0.0, "states_at_fermi_level_per_eV_per_atom": 0.41, "unenhanced_sommerfeld_coefficient_mJ_per_K2_per_mol_of_atoms": 0.97, "density_g_per_cm3": 7.52, "volume_Å3_per_atom": 19.4, "magnetic_order": "ferromagnetic", "kind_of_order_is_decided_in_this_method": false, "net_moment_μB_per_formula_unit": 4.62, "formation_energy_with_spin_orbit_eV_per_atom": -1.95, "band_gap_with_spin_orbit_eV": 0.0, "states_at_fermi_level_with_spin_orbit_per_eV_per_atom": 0.52, "dimensions_of_bonding": 3, "is_polar": false, "nearest_neighbours_Å": {"Pu–O": 2.31, "In–S": 2.52}, "neighbours": {"In": "6 S (1 at 2.52, 4 at 2.73 and 1 at 2.76 Å) [InS₆ octahedron, angles 87 to 93°]", "Pu": "4 O at 2.31 Å and 4 S at 3.01 Å", "O": "4 Pu at 2.31 Å", "S1": "1 In at 2.52 Å and 4 Pu at 3.01 Å", "S2": "5 In (4 at 2.73 and 1 at 2.76 Å)"}, "shortest_distances_of_other_pairs_Å": {"Pu–Pu": 3.74, "In–In": 3.85}, "lowest_mixture_of_other_formulas": [{"formula": "PuO2", "space_group": "Fm-3m", "share_of_atoms": 0.3, "formation_energy_eV_per_atom": -3.581, "structure_is_from": "the Materials Project"}, {"formula": "In2S3", "space_group": "I4_1/amd", "share_of_atoms": 0.25, "formation_energy_eV_per_atom": -0.767, "structure_is_from": "the Materials Project"}, {"formula": "Pu2S3", "space_group": "Pnma", "share_of_atoms": 0.25, "formation_energy_eV_per_atom": -2.167, "structure_is_by_analogy": true}, {"formula": "InS", "space_group": "P6_3/mmc", "share_of_atoms": 0.2, "formation_energy_eV_per_atom": -0.707, "structure_is_by_analogy": true}], "energy_above_that_mixture_meV_per_atom": 0}, "structure": {"origin_choice": 2, "cell": {"a": 3.85, "c": 13.085}, "sites": [["In", "2c", 0.25, 0.25, 0.3883], ["Pu", "2c", 0.25, 0.25, 0.902], ["O", "2a", 0.75, 0.25, 0], ["S", "2c", 0.25, 0.25, 0.1958], ["S", "2c", 0.25, 0.25, 0.5991]], "relaxed_in": "r²SCAN", "before_relaxation": {"source": "a calculated one from the Alexandria database", "space_group": "P4/nmm", "origin_choice": 2, "cell": {"a": 3.855, "c": 13.195}, "sites": [["In", "2c", 0.25, 0.25, 0.387], ["Pu", "2c", 0.25, 0.25, 0.9043], ["O", "2a", 0.75, 0.25, 0], ["S", "2c", 0.25, 0.25, 0.1949], ["S", "2c", 0.25, 0.25, 0.5968]]}}, "notes_on_the_results": {"notes": ["Through its 6 S, In shares edges with 8 In, and corners with 4 In (In–S–In 173°) and 4 Pu. Through its 4 O and 4 S, Pu shares faces with 4 Pu, edges with 4 Pu, and corners with 4 In and 4 Pu.", "The formation energy is relative to tetragonal In, distorted δ-Pu (not its usual form, antiferromagnetic in r²SCAN, unlike the real metal), O₂ molecules and orthorhombic S₈.", "The InS in the mixture lies 5 meV per atom below a measured form, which is in space group Pnnm (COD 1540925).", "The magnetic order is undecided, since an order that lay near or below parallel spins in rougher runs has no final run on this structure.", "A distortion to a lower symmetry strains the crystal by up to 0.3% and shifts atoms by up to 0.01 Å, which is averaged out in the structure that is given."]}, "run_times": {"relaxation_and_ground_state": ["The learned potential PET-OMat, first guess at the structure, which DFT may not use (10 atoms): 8 s on 4 vCPUs (Intel Xeon).", "r²SCAN single point, 9 runs (10 atoms, spin-polarised): from 26 s (50 k-points) to 1.7 min (128 k-points, light settings) on 4 vCPUs (Intel Xeon), summing to 9.8 min.", "r²SCAN single point, 13 runs (spin-polarised): from 9 s (20 atoms, 128 k-points, light settings) to 7.5 min (40 atoms, 64 k-points, light settings) on 16 vCPUs, summing to 21 min.", "r²SCAN relaxation, 8 runs (spin-polarised): from 43 s (10 atoms, 486 k-points, 7 steps) to 27 min (40 atoms, 128 k-points, 5 steps) on 16 vCPUs, summing to 54 min.", "r²SCAN single point with band energies (40 atoms, 128 k-points, bands at 77 k-points, spin-polarised): 4.9 min on 16 vCPUs (AMD EPYC).", "r²SCAN single point with density of states (40 atoms, 32 k-points, 256-point k-mesh for the density of states, spin-polarised): 5.6 min on 16 vCPUs (Intel Xeon).", "r²SCAN+SOC single point with density of states (40 atoms, 32 k-points, 256-point k-mesh for the density of states): 24 min on 16 vCPUs (AMD EPYC).", "Together these used 30 vCPU-hours."]}}